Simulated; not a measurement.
{"step": "Si2H6* → 2 SiH3*", "covered_by": "CO*, 6 in the cell, or 5.7 a nm²", "face": "δ-Ni₂Si(100)", "about": "Part of a network of reactions for the thermal atomic layer deposition of Ni2Si on itself. The slab was cut from the crystal at rev-vdW-DF2's lattice (a = 5.016, b = 3.715, c = 7.040 Å), and is 6.9 Å thick, with its lowest 44% of atoms held and Ni outermost. In rev-vdW-DF2 it had the lowest surface energy, by only 1 to 3%, of 57 endings of 9 low-index faces that aren't polar, each in its smallest cell, at chemical potentials midway between those of the film's equilibria with its two neighbouring solids. In rev-vdW-DF2's tests of this slab with Cl, CO and an adatom, a finer k-mesh than the energies' moved an energy of adsorption by up to 0.007 eV (0.5%), a wider cell (where the site was the same) by 0.009 eV (0.7%), and more held layers by 0.07 eV (5.0%), where the percentages are of those energies' mean size. The film is taken to be this form of the crystal, though it may grow in another, or be amorphous.", "method": "Plane-wave PAW DFT in our DFT code. rev-vdW-DF2 made the structures and vibrations, from starts that learned potentials proposed, and r²SCAN+rVV10, optB88-vdW and RPBE are single points on those structures. optB88-vdW is close kin to rev-vdW-DF2, so their agreement shows little. RPBE has no dispersion, so it binds large fragments too weakly, to the slab and to each other. A star marks what is adsorbed. Energies are electronic, with no zero-point energy unless they say so. PET-MAD ran with D3 dispersion. The slab is Ni48Si24, with its lowest 32 atoms held, in a cell of 1.05 nm² by 22.5 Å, with a dipole correction. Its k-mesh is 2×2 shifted for structures and 3×3 for energies, which are extrapolated from a Gaussian smearing of 0.2 eV. Each energy had a search for lower electronic states. rev-vdW-DF2's also tested for a magnet, and the other methods have spin only where it found one. In a bond or a structure the slab's atoms are marked (s) and the layer's (l), and z is from the slab's highest atom under the layer alone. Atoms count as bonded within 1.22 times the sum of their covalent radii plus 0.1 Å, and hollows of different stacking aren't told apart. Wavenumbers are with the slab held still, so by the reduced mass the stretch of a bond to one of its atoms is too low, by up to about half where that atom is much the lighter. The layer is held still too, so the stretch of a heavy atom's bond to one of its light atoms can be several times too low. The layer's copies are spectators, and whatever the equation names is added to them. Every structure has that same count, which stay whole on the slab but are arranged anew, and its energy is taken against the layer alone, as its own search arranged it, which needn't be the lowest way. What is added can squeeze the spectators into the rest of a small cell, which can cost more than on a wide face at this coverage. Only a metal atom that is added, bare or in a complex, may bond to spectators, and not if one of its ligands is their like. Any other bond to one counts as another species, and so as another step. Whether such a layer would form, or last at a process's temperature, isn't tested here. Each reactant and product is at its lowest found, in a cell of its own with the whole layer. But Si2H6* was sought by landing the free molecule, so a lower form may lie behind a barrier. A path may pass through such a form, and the values still count from the given one.", "the_layer_alone_in_rev-vdW-DF2": {"copies_by_their_bonds": {"C to 1 Ni": 6}}, "search": "The learned potential PET-MAD began 18 scans and 40 guesses with the bonds half made, tried tops in 64 further arrangements of the spectators, and refined the lowest. A further search put DFT's top on the clean face among the spectators. DFT tried only the lowest few paths, and a lower one may exist. Moves between sites, of the spectators too, are taken to be faster than the step.", "known_errors": ["Against 15 barriers of small molecules on Ru, Rh, Ir and NiAl, derived from measurements (three are those of functionals that match molecular beams, one of them RPBE), the mean absolute error was 0.41 eV (46% of the mean size) in rev-vdW-DF2, 0.50 (55%) in r²SCAN+rVV10, 0.35 (39%) in optB88-vdW and 0.16 (18%) in RPBE. On average rev-vdW-DF2 put the 7 from the gas 0.56 eV (77%) too low, the 5 splittings on the surface 0.29 eV (31%) too low and the 3 recombinations 0.28 eV (22%) too high. In rev-vdW-DF2, 29 differences between them of over 0.2 eV (0.87 on average) were 58% off, and 86% had the right sign. So rev-vdW-DF2 missed our pass mark (0.2 eV and 25%, with differences under 50% off and 85% right in sign). RPBE met it. Trends between faces are barely tested. No measured case had a halogen, a precursor or a large ligand, or was on Mo or a silicide.", "That check is of clean faces. Among spectators only two values were checked, water's binding among O on Ru and CO's barrier to burning among O on Rh (with 0.44 of a layer, against the measured 0.5), and the mean absolute error was 0.18 eV (20% of the mean size) in rev-vdW-DF2, 0.33 (37%) in r²SCAN+rVV10, 0.18 (21%) in optB88-vdW and 0.27 (30%) in RPBE. These are too few for a pass.", "A lower arrangement may exist. A fragment that is no step's reactant has seldom had such a start.", "Of 161 random states and tops on covered faces, a search twice as long from another seed found one lower by over 0.1 eV for 29 (18%), by 1.12 eV at most, and only a higher one for 25. It found one for 1 of the 2 that had none.", "In 14 random cases with no spin in the narrower cells, VASP's r²SCAN+rVV10 gave the saddles' heights over their two ends within 0.008 eV of this program's on average (1.0% of their mean size), and 0.04 eV at worst."], "outcome": "The top is a saddle that was converged on DFT's forces, with a negative curvature along its mode. DFT relaxations from its two sides gave the structures before and after it. Those could stop at 0.05 eV/Å, so either may be a shelf and no true minimum.", "top_above_the_reactants_eV": {"covered": {"rev-vdW-DF2": 0.32, "r²SCAN+rVV10": 0.28, "optB88-vdW": 0.35, "RPBE": 0.4, "range": "0.12 eV, 36% of their mean size (0.07 eV without RPBE)"}, "clean": {"r²SCAN+rVV10": 0.95, "optB88-vdW": 0.67, "RPBE": 0.83}}, "top_above_the_free_molecule_eV": {"covered": {"rev-vdW-DF2": -1.19, "r²SCAN+rVV10": -1.47, "optB88-vdW": -1.08, "RPBE": 0.3, "range": "1.77 eV, 175% of their mean size (0.39 eV without RPBE)", "signs": "differ, but only by RPBE's"}, "clean": {"r²SCAN+rVV10": -2.49, "optB88-vdW": -2.04, "RPBE": -1.23}}, "top_above_the_products_eV": {"covered": {"rev-vdW-DF2": 1.19, "r²SCAN+rVV10": 1.29, "optB88-vdW": 1.18, "RPBE": 1.36, "range": "0.18 eV, 14% of their mean size (0.11 eV without RPBE)"}, "clean": {"r²SCAN+rVV10": 2.02, "optB88-vdW": 1.37, "RPBE": 1.49}}, "reaction_energy_eV": {"clean": {"rev-vdW-DF2": -0.85, "r²SCAN+rVV10": -1.06, "optB88-vdW": -0.7, "RPBE": -0.66}}, "rise_of_the_top_from_the_clean_face_eV": {"optB88-vdW": 0.96, "RPBE": 1.53, "signs": "agree"}, "entrance": "PET-MAD pressed the molecule through the layer onto the slab and lifted it off in several ways, and DFT relaxed only the highest point of the lowest one or two, with the height of its centre held and springs that keep its bonds from stretching far, which can raise it. A point whose layer then moved by over 0.8 Å is passed over, so the easiest way in may be lower. It lay 4.9 Å from the slab, and at -0.16 eV against the free molecule in rev-vdW-DF2. So no clear barrier over the gas was seen, but the potential may hide one further in. The layer moved by up to 0.3 Å in that relaxation, so a point further in may lie higher.", "rates": {"about": "By transition-state theory, at kT/h over the highest in free energy of the top and the two sides, with no tunnelling, diffusion or count of equivalent paths. Where two fragments meet, a constant is per site, and is to be multiplied by both coverages. The adsorbate's atoms vibrate harmonically on a rigid slab, with imaginary modes and those under 50 cm⁻¹ raised to that, which understates the entropy of what is loosely bound. They leave out the layer's own vibrations and the entropy of its arrangements.", "°C": [200, 300, 400], "forward": {"rev-vdW-DF2_zero_point_change_to_the_top_eV": -0.03, "rev-vdW-DF2_prefactor_over_the_top_at_300_°C_per_s": "5.3e+12", "log10_rate_constant_per_s": {"rev-vdW-DF2": [9.6, 10.1, 10.5], "r²SCAN+rVV10": [10.0, 10.5, 10.8], "optB88-vdW": [9.2, 9.9, 10.3], "RPBE": [8.8, 9.5, 10.0], "range": [1.2, 1.0, 0.8], "range_without_RPBE": [0.8, 0.6, 0.5]}}, "backward": {"rev-vdW-DF2_zero_point_change_to_the_top_eV": 0.0, "rev-vdW-DF2_prefactor_over_the_top_at_300_°C_per_s": "5.0e+12", "log10_rate_constant_per_s": {"rev-vdW-DF2": [0.0, 2.3, 3.9], "r²SCAN+rVV10": [-1.0, 1.4, 3.1], "optB88-vdW": [0.1, 2.3, 3.9], "RPBE": [-1.7, 0.8, 2.6], "range": [1.8, 1.5, 1.3], "range_without_RPBE": [1.1, 0.9, 0.8]}}, "from_the_gas": {"about": "Of an ideal gas that is trapped at every collision, and then either leaves or takes this step, on 15 sites a nm². It assumes a free way to where the path begins, which may be a ready hole in the layer, so the real chance may be orders of magnitude lower.", "collisions_per_site_and_s_at_10_Pa": [10000.0, 9300.0, 8600.0], "log10_chance_per_collision_if_the_way_in_is_free": {"rev-vdW-DF2": [0.0, 0.0, 0.0], "r²SCAN+rVV10": [0.0, 0.0, 0.0], "optB88-vdW": [0.0, 0.0, 0.0], "RPBE": [-8.7, -8.0, -7.4], "range": [8.7, 8.0, 7.4], "range_without_RPBE": [0.0, 0.0, 0.0]}}}, "in_rev-vdW-DF2": {"apart": {"Si2H6*": "Si to 2 Ni and 1 Si; H to 1 Ni; Si to 1 Ni", "SiH3*": "Si to 2 Ni; H to 1 Ni"}, "along_the_path": {"before": {"eV_against_the_top_on_the_structures_mesh": -0.25, "parting_Si1–Si5_Å": 2.91, "bonded": "Si to 2 Ni; H to 1 Ni; Si to 1 Ni"}, "top": {"eV_against_the_top_on_the_structures_mesh": 0.0, "parting_Si1–Si5_Å": 3.24, "bonded": "Si to 3 Ni; H to 1 Ni; Si to 1 Ni"}, "after": {"eV_against_the_top_on_the_structures_mesh": -0.13, "parting_Si1–Si5_Å": 3.31, "bonded": "Si to 3 Ni and 1 Si; H to 1 Ni (×2); Si to 1 Ni"}}, "at_the_top": {"bonds_to_the_slab_Å": {"Si1–Ni(s)": [2.23, 2.4, 2.45], "H3–Ni(s)": [1.58], "Si5–Ni(s)": [2.31]}, "own_bonds_Å": {"Si1–H2": 1.52, "Si1–H3": 1.69, "Si1–H4": 1.49, "Si5–H6": 1.5, "Si5–H7": 1.5, "Si5–H8": 1.49}, "bader_charge_e": 0.33, "bader_charges_e": {"Si1": 1.82, "H2": -0.58, "H3": -0.45, "H4": -0.63, "Si5": 2.08, "H6": -0.64, "H7": -0.63, "H8": -0.66}, "work_function_eV": {"the_layer_alone": 5.7, "with_it": 5.55}, "wavenumbers_cm-1": "348i 105 149 188 236 259 314 321 471 502 552 568 749 838 851 910 945 1130 1586 1975 2120 2131 2162 2193", "to_the_nearest_spectators_Å": ["H2–C(l) 2.79", "H8–C(l) 2.81", "H4–C(l) 2.88"], "structure_Å": "Si1 0.00 0.00 1.08; H2 0.17 1.32 1.81; H3 1.53 -0.60 1.46; H4 -0.87 -0.90 1.87; Si5 -2.45 1.95 1.91; H6 -2.09 0.85 2.86; H7 -2.11 3.24 2.58; H8 -3.93 1.86 1.74; Ni(s) -0.29 -0.03 -1.36; Ni(s) 1.77 -0.68 -0.09; Ni(s) -1.06 1.90 0.07; C(l) 0.97 3.96 1.38; C(l) -6.69 1.47 1.37; C(l) -1.10 -3.74 1.42"}}, "doubts": ["Some of these results are doubtful; see the notes after them."], "notes_on_the_results": {"doubts": ["On PET-MAD 7 of 56 starts of Si2H6* broke up, so it may split where it reaches the slab, as most of those starts put it in a ready hole in the layer. Its state is only the lowest that stayed whole.", "On PET-MAD 20 of 40 starts of Si2H6* on the clean face broke up, so it may split as it lands. Its state is only the lowest that stayed whole."]}, "run_times": ["a search for a fragment's layers with the learned potential PET-MAD (112 atoms): 4,357 s on 16 vCPUs (AMD EPYC).", "anneals by molecular dynamics, and relaxations with a learned potential, and not DFT (84 atoms): 110 s on one shared H100.", "relaxations with a learned potential, and not DFT (84 atoms): 2 s on one shared H100.", "rev-vdW-DF2 relaxation of a slab in our DFT code, 5 runs (84 atoms): 111 to 269 s each on 16 vCPUs (AMD EPYC, Intel Xeon).", "rev-vdW-DF2 single point on a slab in our DFT code, with a search for lower electronic states, 3 runs (84 to 92 atoms): 34 to 573 s each on 16 vCPUs (AMD EPYC, Intel Xeon).", "a search for a fragment's poses with the learned potential PET-MAD (80 atoms): 359 s on 16 vCPUs (AMD EPYC).", "a search for a step's saddles with the learned potential PET-MAD, 3 runs (80 to 92 atoms): 618 to 2,421 s each on 16 vCPUs (AMD EPYC).", "a search for a fragment's poses among spectators with the learned potential PET-MAD (92 atoms): 1,264 s on 16 vCPUs (Intel Xeon).", "rev-vdW-DF2 search for a saddle and its ends in our DFT code, with the learned potential PET-MAD choosing the steps, 2 runs (92 atoms): 229 to 736 s each on 16 vCPUs (AMD EPYC, Intel Xeon).", "r²SCAN+rVV10 single point on a slab in our DFT code, with a search for lower electronic states, 2 runs (84 to 92 atoms): 126 to 208 s each on 16 vCPUs (AMD EPYC).", "optB88-vdW single point on a slab in our DFT code, with a search for lower electronic states, 2 runs (84 to 92 atoms): 62 to 63 s each on 16 vCPUs (AMD EPYC).", "RPBE single point on a slab in our DFT code, with a search for lower electronic states, 2 runs (84 to 92 atoms): 42 to 79 s each on 16 vCPUs (AMD EPYC, Intel Xeon).", "rev-vdW-DF2 force constants of an adsorbate by finite differences in our DFT code, 2 runs (92 atoms): 225 to 452 s each on 16 vCPUs (AMD EPYC, Intel Xeon)."]}